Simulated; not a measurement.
{"formula": "Rb2Sc2TiS6", "space_group": "C2/m", "property": "Bader charges", "method": {"name": "r²SCAN+rVV10, with Bader's analysis of the density", "program": "our DFT code", "known_error": "In our tests on over 100 crystals, our DFT code's and VASP's mean charges of an element differed by 0.01 e in the median, and by about 0.3 e at most, in perchlorates, where our DFT code's match a calculation with all the electrons."}, "notes": ["A Bader charge is not an oxidation state: in a salt it's usually smaller, and in an alloy it also counts how the atoms share the space.", "Our own script averages the atoms' charges, and gives any maximum of the density on a bond between two like atoms of a non-metal or metalloid to those atoms.", "The remaining notes are on the crystal's structure and ground state.", "The gap in r²SCAN+rVV10 is typically 20 to 30% too narrow, by our tests."], "structure": {"cell": {"a": 6.378, "b": 11.01, "c": 8.037, "beta": 105.91}, "sites": [["Rb", "4g", 0, 0.17, 0], ["Sc", "4h", 0, 0.3329, 0.5], ["Ti", "2c", 0, 0, 0.5], ["S", "4i", 0.2578, 0, 0.3207], ["S", "8j", 0.2227, 0.1586, 0.6804]], "relaxed_in": "r²SCAN+rVV10", "starting_structure": "a calculated one from the Alexandria database"}, "values": {"mean_charges_e": {"Rb": 0.82, "Sc": 1.87, "Ti": 1.93, "S": -1.22}, "mean_basin_volumes_Å3": {"Rb": 27.0, "Sc": 10.0, "Ti": 9.0, "S": 30.0}}, "ground_state": {"method": "r²SCAN+rVV10", "program": "our DFT code", "energy_above_hull_meV_per_atom": 9, "magnetic_order": "none"}, "notes_on_the_results": {"notes": ["The basins leave out 3% of the cell, where the density is under 0.001 electrons per bohr³."]}, "run_times": {"this_property": ["Our DFT code, r²SCAN+rVV10 single point with Bader charges (11 atoms, 180 k-points): 21 s on 16 vCPUs (Intel Xeon)."]}}